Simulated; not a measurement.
{"formula": "C23H13Cl2NO", "space_group": "P-1", "property": "band gap", "method": {"name": "HSE06, without phonons or spin–orbit coupling, but for the values that name the coupling", "program": "dft", "known_error": ""}, "notes": ["Coordinates of k are in the reciprocal axes of the conventional cell."], "structure": {"cell": {"a": 7.816, "b": 8.247, "c": 12.999, "alpha": 92.63, "beta": 103.37, "gamma": 89.88}, "sites": [["C", "2i", 0.0201, 0.0149, 0.2103], ["C", "2i", 0.0807, 0.2187, 0.055], ["C", "2i", 0.0904, 0.8272, 0.9445], ["C", "2i", 0.119, 0.9291, 0.8682], ["C", "2i", 0.1407, 0.4518, 0.3914], ["C", "2i", 0.1691, 0.524, 0.3048], ["C", "2i", 0.1935, 0.0631, 0.2079], ["C", "2i", 0.222, 0.1648, 0.1298], ["C", "2i", 0.2443, 0.2788, 0.5438], ["C", "2i", 0.2527, 0.7321, 0.6412], ["C", "2i", 0.2704, 0.3523, 0.4534], ["C", "2i", 0.2768, 0.7966, 0.5509], ["C", "2i", 0.3303, 0.5013, 0.2726], ["C", "2i", 0.3423, 0.0037, 0.2837], ["C", "2i", 0.3535, 0.5534, 0.7913], ["C", "2i", 0.3631, 0.5743, 0.1839], ["C", "2i", 0.3758, 0.1907, 0.6059], ["C", "2i", 0.3795, 0.6273, 0.701], ["C", "2i", 0.4332, 0.3287, 0.4238], ["C", "2i", 0.4329, 0.7664, 0.5144], ["C", "2i", 0.4616, 0.4012, 0.3323], ["C", "2i", 0.4616, 0.8316, 0.4209], ["C", "2i", 0.4806, 0.4523, 0.8474], ["H", "2i", 0.0178, 0.4694, 0.4153], ["H", "2i", 0.0699, 0.6011, 0.2591], ["H", "2i", 0.1121, 0.8929, 0.3286], ["H", "2i", 0.1204, 0.2952, 0.567], ["H", "2i", 0.1351, 0.7601, 0.669], ["H", "2i", 0.2014, 0.7869, 1.0037], ["H", "2i", 0.1785, 0.8763, 0.5074], ["H", "2i", 0.232, 0.5761, 0.8163], ["H", "2i", 0.262, 0.6508, 0.1397], ["H", "2i", 0.3549, 0.2002, 0.1285], ["H", "2i", 0.3533, 0.1436, 0.6781], ["H", "2i", 0.4725, 0.043, 0.277], ["H", "2i", 0.4576, 0.3945, 0.9163], ["O", "2i", 0.0101, 0.0807, 0.7162], ["N", "2i", 0.3208, 0.9068, 0.3552], ["Cl", "2i", 0.116, 0.3402, 0.9564], ["Cl", "2i", 0.3309, 0.9925, 0.8722]], "relaxed_in": "r²SCAN+rVV10", "starting_structure": "a measured one from the Crystallography Open Database"}, "values": {"band_gap_eV": 2.25, "gap_type": "direct", "valence_top_at": "zone-boundary point k = (0, 0.5, −0.5)", "conduction_bottom_at": "zone-boundary point k = (0, 0.5, −0.5)", "least_direct_gap_eV": 2.25, "band_gap_with_spin_orbit_eV": 2.25}, "ground_state": {"method": "r²SCAN+rVV10", "program": "dft", "energy_above_hull_meV_per_atom": 227, "band_gap_eV": 1.75, "magnetic_order": "none"}, "notes_on_the_results": {"notes": ["The valence bands are as high at the zone-boundary point k = (0.5, −0.5, 0), to within 0.01 eV.", "Spin–orbit coupling doesn't change the gap in r²SCAN on this structure, and so is taken not to change HSE06's."]}, "run_times": {"this_property": ["HSE06 single point with band energies (80 atoms, 12 k-points, bands at 6 k-points): 64 s on 32 vCPUs (Intel Xeon).", "r²SCAN single point, 2 runs (80 atoms): 12 s (12 k-points) and 32 s (60 k-points) on 16 vCPUs (Intel Xeon).", "r²SCAN single point with band energies, 2 runs (80 atoms, 12 k-points): 39 s (bands at 47 k-points) and 57 s (bands at 84 k-points) on 16 vCPUs (Intel Xeon).", "r²SCAN+SOC single point with band energies (80 atoms, 12 k-points, with a search for the band edges over many further k-points): 61 s on 16 vCPUs (Intel Xeon).", "Together these used 88 vCPU-minutes.", "Of these, the runs added for a study of the band edges with spin–orbit coupling (methods run: r²SCAN, r²SCAN+SOC) used 54 vCPU-minutes.", "A calculation may also rest on runs that weren't added for it."]}}